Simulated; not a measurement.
{"formula": "MnSb2S4", "space_group": "C2/m", "property": "pair of antisites", "of": {"defect": "Mn and Sb on each other's sites", "charge": 0}, "method": {"name": "r²SCAN+rVV10 supercell, relaxed in a fixed cell", "program": "dft", "known_error": "It wasn't checked against measurement; in our tests larger cells changed it by up to 0.52 eV, and may change it by more where the two atoms aren't neighbours or leave their sites."}, "notes": ["Two nearby atoms of unlike elements, from among Mn and Sb, were exchanged in an antiferromagnetic supercell of 84 atoms that repeats every 11.4 Å, and all atoms were relaxed in the fixed cell.", "Only the neutral defect was calculated, though in a crystal with a gap a charged one may cost less.", "An element's sites are numbered in the order in which the structure lists them.", "The values leave out spin–orbit coupling.", "The remaining notes are on the crystal's structure and ground state.", "A non-collinear magnetic order, of which none was calculated, may be lower.", "Without a U, the gap in r²SCAN+rVV10 of a compound with moments on an open d shell can be several times too narrow.", "r²SCAN+rVV10 can choose the wrong magnetic order, or give one to a crystal that really has none."], "values": {"energy_to_exchange_two_nearby_atoms_eV": 0.61}, "structure": {"cell": {"a": 12.557, "b": 3.802, "c": 15.062, "beta": 113.94}, "sites": [["Mn", "2a", 0, 0, 0], ["Mn", "2c", 0, 0, 0.5], ["Sb", "4i", 0.2312, 0, 0.3736], ["Sb", "4i", 0.3546, 0, 0.1306], ["S", "4i", 0.0069, 0, 0.1674], ["S", "4i", 0.1608, 0, 0.6724], ["S", "4i", 0.3441, 0, 0.9623], ["S", "4i", 0.3876, 0, 0.5412]], "relaxed_in": "r²SCAN+rVV10", "starting_structure": "a calculated one from the Materials Project"}, "ground_state": {"method": "r²SCAN+rVV10", "program": "dft", "energy_above_hull_meV_per_atom": 2, "magnetic_order": "antiferromagnetic"}, "notes_on_the_results": {"notes": ["The cheapest pair is Mn2–Sb1 (3.66 Å), whose exchange takes 0.61 eV.", "The mean distance to the atoms that were nearest to each site goes from 2.58 to 2.71 Å with Sb on Mn2's site (6 S, which end at 2.57 to 2.85 Å) and from 2.56 to 2.56 Å with Mn on Sb1's site (3 S).", "The exchanged atoms' moments: Mn +4.4 μB, against −4.3 on its own site. Each is counted in a sphere whose size follows the atom's shortest bond, so part of a change can come from that. It has a net moment of 10.00 μB. The crystal's gap in r²SCAN+rVV10 is 1.16 eV, and the swap leaves no level deep in it, and no free electrons or holes.", "A learned potential (PET-OMat) gave DFT its first guesses, and found no other low minimum by pushing the atoms around this pair, leaving aside any in which it goes back. Also relaxed: Mn1–Sb2 (3.70 Å), 0.03 eV higher; Mn2–Sb1 (4.07 Å), 0.16 eV higher; Mn1–Sb1 (5.18 Å), 0.39 eV higher; Mn2–Sb2 (5.44 Å), 0.44 eV higher; Mn2–Sb2 (5.45 Å), 0.44 eV higher; Mn1–Sb2 (4.07 Å), 0.49 eV higher."]}, "run_times": {"this_property": ["The learned potential PET-OMat, relaxations of a supercell with an antisite pair (84 atoms, 7 defect positions): 41 s on 16 vCPUs (AMD EPYC).", "r²SCAN+rVV10 relaxation in a fixed cell, 11 runs (84 atoms, 4 k-points, spin-polarised): from 62 s (5 steps) to 2.7 min (11 steps) on 16 vCPUs (AMD EPYC), summing to 15 min.", "r²SCAN+rVV10 single point, 11 runs (spin-polarised): from 11 s (28 atoms, 12 k-points) to 76 s (84 atoms, 8 k-points) on 16 vCPUs (AMD EPYC), summing to 7.2 min.", "Together these used 6.1 vCPU-hours.", "Its runs, timed or not, include those on the perfect crystal."]}}